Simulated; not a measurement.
{"formula": "YNiC2", "space_group": "Amm2", "property": "relaxed structure and ground state", "method": {"name": "LAK", "program": "VASP 6.6.1", "in_general": "The crystal is relaxed with density functional theory in VASP, a plane-wave PAW code, using LAK, a meta-GGA functional, with spin. DFT starts from a learned potential's guess (PET-MAD or PET-OMat) where that lies near the starting structure, and from the starting structure too where the guess goes far. A few collinear magnetic orders are tried wherever a moment survives, and the relaxation keeps the starting symmetry unless such an order lowers it. All this is at 0 K, for perfectly ordered crystals, without zero-point energy, spin–orbit coupling, a Hubbard U or long-range dispersion forces. VASP gives the energies, forces and stresses, and our own optimiser moves the atoms and the cell, with the stress corrected for the finite cutoff."}, "structure": {"cell": {"a": 3.646, "b": 4.518, "c": 6.067}, "sites": [["Y", "2a", 0, 0, 0], ["Ni", "2b", 0.5, 0, 0.3916], ["C", "4e", 0.5, 0.1516, 0.6992]], "relaxed_in": "LAK", "starting_structure": "a calculated one from the Materials Project", "before_relaxation": {"space_group": "Amm2", "cell": {"a": 3.611, "b": 4.486, "c": 5.982}, "sites": [["Y", "2a", 0, 0, 0], ["Ni", "2b", 0.5, 0, 0.3897], ["C", "4e", 0.5, 0.1526, 0.6999]]}}, "values": {"volume_Å3_per_atom": 12.49, "density_g_per_cm3": 5.7, "formation_energy_eV_per_atom": -0.289, "band_gap_eV": 0.0, "magnetic_order": "none"}, "notes_on_the_results": {"notes": ["Relaxed YNiC₂: space group Amm2, 4 atoms in the primitive cell, 12.49 Å³ per atom, 5.70 g/cm³", "Neighbours: Y has 8 C (4 at 2.67 and 4 at 2.69 Å) and 6 Ni (4 at 2.98 and 2 at 2.99 Å). Ni has 4 C (2 at 1.96 and 2 at 1.99 Å) and 6 Y (4 at 2.98 and 2 at 2.99 Å). C has 1 C at 1.37 Å, 2 Ni at 1.96 and 1.99 Å and 4 Y (2 at 2.67 and 2 at 2.69 Å). The shortest Y–Y distance is 3.65 Å and Ni–Ni 3.65 Å.", "Formation energy: −0.289 eV per atom, from hcp Y (space group P6_3/mmc, ferromagnetic in LAK, unlike the real metal), ferromagnetic fcc Ni (space group Fm-3m) and graphite (space group P6_3/mmc).", "Magnetism: no moments. No lower state came from starting with parallel spins.", "Band gap (LAK): none, so it is a metal. The density of states at the Fermi level, averaged over about 0.1 eV, is 0.26 per eV per atom."]}, "run_times": {"this_calculation": ["VASP, LAK single point, 3 runs (4 atoms, light settings): from 61 s (504 k-points) to 2.1 min (504 k-points, spin-polarised) on 4 vCPUs (AMD EPYC), summing to 4.2 min.", "The learned potential PET-OMat, finite-difference Hessian to precondition DFT's relaxation, 2 runs (4 atoms): 9 s each on 4 vCPUs (AMD EPYC).", "VASP, LAK relaxation (4 atoms, 448 k-points, 5 steps): 5.5 min on 4 vCPUs (AMD EPYC).", "VASP, LAK relaxation (4 atoms, 2,352 k-points, 3 steps): 6.0 min on 16 vCPUs (AMD EPYC).", "VASP, LAK single point with band energies (4 atoms, 972 k-points, bands at 312 k-points): 2.5 min on 16 vCPUs (AMD EPYC).", "Together these used 2.9 vCPU-hours."]}}